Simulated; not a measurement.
{"formula": "Pr2CuO4", "space_group": "I4/mmm", "property": "refractive index and optical absorption", "method": {"name": "r²SCAN by independent particles, moved to HSE06's gap, without excitons, local fields, phonons or spin–orbit coupling", "program": "our DFT code", "known_error": "We have no test on magnets or with 4f electrons held in the core, and in our tests on 54 other crystals with direct gaps over 1.2 eV, it missed the refractive index measured below the gap by 3% on average."}, "notes": ["The onsets share the error of HSE06's gap. In our tests on nine magnetic oxides of copper, HSE06's gap was always wider than the measured one, by 1.4 eV on average.", "The remaining notes are on the crystal's structure and ground state.", "Pr is calculated as trivalent, with its 4f electrons held in the core, so their moment and levels are left out. Its PAW file is pslibrary's, regenerated with an added f projector that was set by agreement with VASP.", "r²SCAN can choose the wrong magnetic order, or give one to a crystal that really has none."], "caution": "Some of these results are doubtful; see the notes after them.", "structure": {"cell": {"a": 3.975, "c": 12.43}, "sites": [["Pr", "4e", 0, 0, 0.3514], ["Cu", "2a", 0, 0, 0], ["O", "4c", 0, 0.5, 0], ["O", "4d", 0, 0.5, 0.25]], "relaxed_in": "r²SCAN", "starting_structure": "a measured one from the Crystallography Open Database"}, "values": {"refractive_index_at_long_wavelengths": 2.26, "electronic_permittivity": 5.12, "refractive_index_at_589_nm": 2.45, "refractive_index_at_589_nm_by_polarisation": {"across c": 2.65, "along c": 2.0}, "birefringence_at_long_wavelengths": 0.431, "birefringence_at_589_nm": 0.652, "abbe_number": null, "onset_of_direct_absorption_at_1_per_μm_eV": 3.04, "onset_above_band_gap_eV": 0.76, "onset_of_direct_absorption_at_10_per_μm_eV": 3.09, "direct_absorption_at_589_nm_per_μm": 0, "efficiency_of_an_ideal_solar_cell_0.5_μm_thick_by_direct_absorption_percent": 3.4}, "ground_state": {"method": "r²SCAN", "program": "our DFT code", "energy_above_hull_meV_per_atom": 0, "magnetic_order_without_4f_moments": "antiferromagnetic"}, "notes_on_the_results": {"notes": ["Every transition is moved up by 1.93 eV, which makes the least direct gap 2.68 eV, as in HSE06. The band gap in HSE06 is 2.27 eV, and without phonons nothing is absorbed between the two.", "The transition across r²SCAN's least direct gap is forbidden or nearly so: its Kane energy 2|p|²/m is under 0.01 eV. The first transition at that point whose mean Kane energy is 1 eV or more lies 2.92 eV higher.", "Direct absorption that is under 1 per μm, but can still matter in a thick piece, begins at the least direct gap of 2.68 eV.", "Some polarisation reaches 1 per μm at 3.03 eV, and at 3.39 eV all of them do, a spread of 0.36 eV. By axis, it is first reached at 3.03 eV across c and 3.39 eV along c.", "Up to 10 eV, the mean ε₂, smoothed, has peaks of 11 at 3.2 eV and 5.0 at 8.4 eV.", "The mean index rises by 0.2425 from 656 to 486 nm, for an Abbe number of 6.0, which doesn't count, since the crystal absorbs at or near those wavelengths.", "Sunlight (AM1.5G) offers 9.4 mA/cm² above the band gap of 2.27 eV, of which a film 500 nm thick on a mirror, with no reflection at its front, absorbs 1.9 by direct transitions. With only the radiative loss of a perfect absorber with that gap, a film's efficiency would be 3.4%. With so indirect a gap a real film also absorbs with a phonon's help, as silicon does, and could be far more efficient. That is as uncertain as the absorption near the edge.", "The shift exceeds the gap that it corrects, so the strength of the absorption near the edge is uncertain. Where that absorption is strong, the index is uncertain too, even at long wavelengths. In a magnet one shift for all transitions is crude, and those within an ion's own shell, which colour many such crystals, are missing. The 4f electrons of Pr are held in the core, so every transition from or to them is missing, and the real crystal can absorb light below these onsets.", "The remaining notes are on the crystal's structure and ground state.", "Without a U, the gap in r²SCAN of a compound with moments on an open d shell can be several times too narrow."]}, "run_times": {"this_property": ["Our DFT code, HSE06 single point with band energies (14 atoms, 36 k-points, bands at 7 k-points, spin-polarised): 4.2 min on 16 vCPUs (AMD EPYC).", "Our DFT code, r²SCAN single point with independent-particle optics, 2 runs (14 atoms, 200 k-points, spin-polarised): 19 s (1 k-point for the optics, 39 empty bands) and 4.0 min (63 empty bands) on 16 vCPUs (AMD EPYC).", "Together these used 2.3 vCPU-hours."]}}